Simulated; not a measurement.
{"series": "the reactions of one O vacancy (at O118, a vacancy of O) in a stack of amorphous Al₂O₃ on bixbyite In₂O₃(001), by the reagent", "what_changes": "the reagent", "about": "These values are gathered from the members' own records, and the series may have further members that aren't given here. A pair of members is compared in the methods that have both. The methods disagree on it if two put it in opposite orders, each by more than any stated margin, and it's otherwise too close to tell if one is within that margin. Signs are counted likewise. A percentage is null where the mean size is within the margin. Agreement between methods doesn't show that they're right.", "quantities": [{"quantity": "the barrier from the start, in eV", "methods_and_checks": [{"for": ["H that leaves", "a proton that strips its H"], "about": "Plane-wave PAW DFT, with waves that fade out about a cutoff of 510 eV and end at 561, the one k-point (¼, ¼, ¼) and 0.01 eV of Gaussian smearing. A learned potential proposed each route, and r²SCAN and HSE06 each relaxed its ends and its elastic band, unless a member's note says otherwise. The other hybrids are single points on HSE06's path, and the other functionals on r²SCAN's. Each member has its own lowest route, so the partner atoms can differ, as well as what the series changes. A route has a start and an end. Each is this route's own local minimum, with the reactants or the products side by side, and their lowest form can lie well under it. Against 10 measured activation energies of H₂'s reaction with dangling bonds and of the H's loss, with zero-point terms, HSE06 was 0.35 eV off on average (16% of their size). That missed our marks, but beat predicting no change between like cases. The others' mean misses were: HISS 0.36 eV (17%), r²SCAN 0.39 eV (18%). At the Si and Ge of a channel, its barriers counted from H₂ in the gas were on average 0.33 eV too low (21%), and its energies to free an H atom 0.48 eV too high (18%). Some of the measured barriers count from H₂ dissolved in the oxide, which could move that first error by 0.1 eV (6%) either way. Those are all in Si, SiGe, SiC or SiO₂, and no other material's, passivant's or step's energy was checked. On amorphous Al₂O₃ on bixbyite In₂O₃(001): The disorder of so small a cell leaves a built-in field of about 0.5 V/nm in the film, in HSE06, which shifts its levels with depth."}, {"for": ["H₂"], "about": "Plane-wave PAW DFT, with waves that fade out about a cutoff of 510 eV and end at 561, the one k-point (¼, ¼, ¼) and 0.01 eV of Gaussian smearing. A learned potential proposed each route, and r²SCAN and HSE06 each relaxed its ends and its elastic band, unless a member's note says otherwise. The other hybrids are single points on HSE06's path, and the other functionals on r²SCAN's. Each member has its own lowest route, so the partner atoms can differ, as well as what the series changes. A route has a start and an end. Each is this route's own local minimum, with the reactants or the products side by side, and their lowest form can lie well under it. A site alone was relaxed once from the clean stack's structure, with no search for lower forms. Against 10 measured activation energies of H₂'s reaction with dangling bonds and of the H's loss, with zero-point terms, HSE06 was 0.35 eV off on average (16% of their size). That missed our marks, but beat predicting no change between like cases. The others' mean misses were: HISS 0.36 eV (17%), r²SCAN 0.39 eV (18%). At the Si and Ge of a channel, its barriers counted from H₂ in the gas were on average 0.33 eV too low (21%), and its energies to free an H atom 0.48 eV too high (18%). Some of the measured barriers count from H₂ dissolved in the oxide, which could move that first error by 0.1 eV (6%) either way. Those are all in Si, SiGe, SiC or SiO₂, and no other material's, passivant's or step's energy was checked. On amorphous Al₂O₃ on bixbyite In₂O₃(001): The disorder of so small a cell leaves a built-in field of about 0.5 V/nm in the film, in HSE06, which shifts its levels with depth."}], "members": [{"member": "H that leaves", "note": "The step is H in the O vacancy → the vacancy + H on a nearby anion, in a cell of charge +1.", "HSE06": 0.96, "HISS": 1.15, "r²SCAN": 0.96}, {"member": "H₂", "note": "The step is the O vacancy + H₂ → 2 H on its cations.", "HSE06": 0.28, "HISS": 0.32, "r²SCAN": 0.24, "r²SCAN+rVV10": 0.25, "RPBE": 0.28}, {"member": "a proton that strips its H", "note": "The step is H in the O vacancy + H on a nearby anion → the vacancy + H₂, in a cell of charge +2. In HSE06 and r²SCAN the program warned that an end may lie above its minimum, which would make the barrier from it too low. In HSE06 and r²SCAN an atom over 5 Å away moves by over 0.4 Å between the ends, so the energies may include a change in the stack itself. In HSE06 the path from the start has to climb at least 0.95 eV out of a well past the top, which is more than its barrier. So no rate is given that way. In HSE06 the path passes a well of at least 0.95 eV, so it is more than one step, and only one of its tops was climbed. In HSE06 the path dips at least 0.95 eV under its end on that side of the top, so the barrier from that dip is higher. In r²SCAN the path from the start has to climb at least 0.84 eV out of a well past the top, which is more than its barrier. So no rate is given that way. In r²SCAN the path passes a well of at least 0.84 eV, so it is more than one step, and only one of its tops was climbed. In r²SCAN the path dips at least 0.84 eV under its end on that side of the top, so the barrier from that dip is higher. In r²SCAN another route's start, with the reactants placed otherwise, lies 1.79 eV under this one's, so the barrier from there is that much higher.", "HSE06": 0.12, "HISS": 0.18, "r²SCAN": 0.1}], "agreement": {"margin": 0.05, "all methods": {"on_each_member's_sign": {"agree": 3, "disagree": 0}, "on_each_pair's_order": {"agree": 3, "disagree": 0}}, "HISS against HSE06": {"on_each_member's_sign": {"agree": 3, "disagree": 0}, "on_each_pair's_order": {"agree": 3, "disagree": 0}, "mean_difference": 0.0967, "mean_absolute_difference_as_percent_of_the_mean_size": 21.3, "mean_absolute_difference_in_changes_between_members_as_percent_of_their_mean_size": 17.9}, "r²SCAN against HSE06": {"on_each_member's_sign": {"agree": 3, "disagree": 0}, "on_each_pair's_order": {"agree": 3, "disagree": 0}, "mean_difference": -0.02, "mean_absolute_difference_as_percent_of_the_mean_size": 4.4, "mean_absolute_difference_in_changes_between_members_as_percent_of_their_mean_size": 4.8}}}, {"quantity": "the reverse barrier, in eV", "methods_and_checks": [{"for": ["H that leaves", "a proton that strips its H"], "about": "Plane-wave PAW DFT, with waves that fade out about a cutoff of 510 eV and end at 561, the one k-point (¼, ¼, ¼) and 0.01 eV of Gaussian smearing. A learned potential proposed each route, and r²SCAN and HSE06 each relaxed its ends and its elastic band, unless a member's note says otherwise. The other hybrids are single points on HSE06's path, and the other functionals on r²SCAN's. Each member has its own lowest route, so the partner atoms can differ, as well as what the series changes. A route has a start and an end. Each is this route's own local minimum, with the reactants or the products side by side, and their lowest form can lie well under it. Against 10 measured activation energies of H₂'s reaction with dangling bonds and of the H's loss, with zero-point terms, HSE06 was 0.35 eV off on average (16% of their size). That missed our marks, but beat predicting no change between like cases. The others' mean misses were: HISS 0.36 eV (17%), r²SCAN 0.39 eV (18%). At the Si and Ge of a channel, its barriers counted from H₂ in the gas were on average 0.33 eV too low (21%), and its energies to free an H atom 0.48 eV too high (18%). Some of the measured barriers count from H₂ dissolved in the oxide, which could move that first error by 0.1 eV (6%) either way. Those are all in Si, SiGe, SiC or SiO₂, and no other material's, passivant's or step's energy was checked. On amorphous Al₂O₃ on bixbyite In₂O₃(001): The disorder of so small a cell leaves a built-in field of about 0.5 V/nm in the film, in HSE06, which shifts its levels with depth."}, {"for": ["H₂"], "about": "Plane-wave PAW DFT, with waves that fade out about a cutoff of 510 eV and end at 561, the one k-point (¼, ¼, ¼) and 0.01 eV of Gaussian smearing. A learned potential proposed each route, and r²SCAN and HSE06 each relaxed its ends and its elastic band, unless a member's note says otherwise. The other hybrids are single points on HSE06's path, and the other functionals on r²SCAN's. Each member has its own lowest route, so the partner atoms can differ, as well as what the series changes. A route has a start and an end. Each is this route's own local minimum, with the reactants or the products side by side, and their lowest form can lie well under it. A site alone was relaxed once from the clean stack's structure, with no search for lower forms. Against 10 measured activation energies of H₂'s reaction with dangling bonds and of the H's loss, with zero-point terms, HSE06 was 0.35 eV off on average (16% of their size). That missed our marks, but beat predicting no change between like cases. The others' mean misses were: HISS 0.36 eV (17%), r²SCAN 0.39 eV (18%). At the Si and Ge of a channel, its barriers counted from H₂ in the gas were on average 0.33 eV too low (21%), and its energies to free an H atom 0.48 eV too high (18%). Some of the measured barriers count from H₂ dissolved in the oxide, which could move that first error by 0.1 eV (6%) either way. Those are all in Si, SiGe, SiC or SiO₂, and no other material's, passivant's or step's energy was checked. On amorphous Al₂O₃ on bixbyite In₂O₃(001): The disorder of so small a cell leaves a built-in field of about 0.5 V/nm in the film, in HSE06, which shifts its levels with depth."}], "members": [{"member": "H that leaves", "note": "The step is H in the O vacancy → the vacancy + H on a nearby anion, in a cell of charge +1.", "HSE06": 1.32, "HISS": 1.41, "r²SCAN": 1.15}, {"member": "H₂", "note": "The step is the O vacancy + H₂ → 2 H on its cations.", "HSE06": 1.93, "HISS": 2.22, "r²SCAN": 1.95, "r²SCAN+rVV10": 1.94, "RPBE": 1.64}, {"member": "a proton that strips its H", "note": "The step is H in the O vacancy + H on a nearby anion → the vacancy + H₂, in a cell of charge +2. In HSE06 and r²SCAN the program warned that an end may lie above its minimum, which would make the barrier from it too low. In HSE06 and r²SCAN an atom over 5 Å away moves by over 0.4 Å between the ends, so the energies may include a change in the stack itself. In HSE06 the path from the start has to climb at least 0.95 eV out of a well past the top, which is more than its barrier. So no rate is given that way. In HSE06 the path passes a well of at least 0.95 eV, so it is more than one step, and only one of its tops was climbed. In HSE06 the path dips at least 0.95 eV under its end on that side of the top, so the barrier from that dip is higher. In r²SCAN the path from the start has to climb at least 0.84 eV out of a well past the top, which is more than its barrier. So no rate is given that way. In r²SCAN the path passes a well of at least 0.84 eV, so it is more than one step, and only one of its tops was climbed. In r²SCAN the path dips at least 0.84 eV under its end on that side of the top, so the barrier from that dip is higher. In r²SCAN another route's start, with the reactants placed otherwise, lies 1.79 eV under this one's, so the barrier from there is that much higher.", "HSE06": 0.28, "HISS": 0.55, "r²SCAN": 0.27}], "agreement": {"margin": 0.05, "all methods": {"on_each_member's_sign": {"agree": 3, "disagree": 0}, "on_each_pair's_order": {"agree": 3, "disagree": 0}}, "HISS against HSE06": {"on_each_member's_sign": {"agree": 3, "disagree": 0}, "on_each_pair's_order": {"agree": 3, "disagree": 0}, "mean_difference": 0.217, "mean_absolute_difference_as_percent_of_the_mean_size": 18.4, "mean_absolute_difference_in_changes_between_members_as_percent_of_their_mean_size": 12.1}, "r²SCAN against HSE06": {"on_each_member's_sign": {"agree": 3, "disagree": 0}, "on_each_pair's_order": {"agree": 3, "disagree": 0}, "mean_difference": -0.0533, "mean_absolute_difference_as_percent_of_the_mean_size": 5.7, "mean_absolute_difference_in_changes_between_members_as_percent_of_their_mean_size": 11.5}}}, {"quantity": "the reaction energy, in eV", "methods_and_checks": [{"for": ["H that leaves", "a proton that strips its H"], "about": "Plane-wave PAW DFT, with waves that fade out about a cutoff of 510 eV and end at 561, the one k-point (¼, ¼, ¼) and 0.01 eV of Gaussian smearing. A learned potential proposed each route, and r²SCAN and HSE06 each relaxed its ends and its elastic band, unless a member's note says otherwise. The other hybrids are single points on HSE06's path, and the other functionals on r²SCAN's. Each member has its own lowest route, so the partner atoms can differ, as well as what the series changes. A route has a start and an end. Each is this route's own local minimum, with the reactants or the products side by side, and their lowest form can lie well under it. Against 10 measured activation energies of H₂'s reaction with dangling bonds and of the H's loss, with zero-point terms, HSE06 was 0.35 eV off on average (16% of their size). That missed our marks, but beat predicting no change between like cases. The others' mean misses were: HISS 0.36 eV (17%), r²SCAN 0.39 eV (18%). At the Si and Ge of a channel, its barriers counted from H₂ in the gas were on average 0.33 eV too low (21%), and its energies to free an H atom 0.48 eV too high (18%). Some of the measured barriers count from H₂ dissolved in the oxide, which could move that first error by 0.1 eV (6%) either way. Those are all in Si, SiGe, SiC or SiO₂, and no other material's, passivant's or step's energy was checked. On amorphous Al₂O₃ on bixbyite In₂O₃(001): The disorder of so small a cell leaves a built-in field of about 0.5 V/nm in the film, in HSE06, which shifts its levels with depth."}, {"for": ["H₂"], "about": "Plane-wave PAW DFT, with waves that fade out about a cutoff of 510 eV and end at 561, the one k-point (¼, ¼, ¼) and 0.01 eV of Gaussian smearing. A learned potential proposed each route, and r²SCAN and HSE06 each relaxed its ends and its elastic band, unless a member's note says otherwise. The other hybrids are single points on HSE06's path, and the other functionals on r²SCAN's. Each member has its own lowest route, so the partner atoms can differ, as well as what the series changes. A route has a start and an end. Each is this route's own local minimum, with the reactants or the products side by side, and their lowest form can lie well under it. A site alone was relaxed once from the clean stack's structure, with no search for lower forms. Against 10 measured activation energies of H₂'s reaction with dangling bonds and of the H's loss, with zero-point terms, HSE06 was 0.35 eV off on average (16% of their size). That missed our marks, but beat predicting no change between like cases. The others' mean misses were: HISS 0.36 eV (17%), r²SCAN 0.39 eV (18%). At the Si and Ge of a channel, its barriers counted from H₂ in the gas were on average 0.33 eV too low (21%), and its energies to free an H atom 0.48 eV too high (18%). Some of the measured barriers count from H₂ dissolved in the oxide, which could move that first error by 0.1 eV (6%) either way. Those are all in Si, SiGe, SiC or SiO₂, and no other material's, passivant's or step's energy was checked. On amorphous Al₂O₃ on bixbyite In₂O₃(001): The disorder of so small a cell leaves a built-in field of about 0.5 V/nm in the film, in HSE06, which shifts its levels with depth."}], "members": [{"member": "H that leaves", "note": "The step is H in the O vacancy → the vacancy + H on a nearby anion, in a cell of charge +1.", "HSE06": -0.36, "HISS": -0.27, "r²SCAN": -0.19}, {"member": "H₂", "note": "The step is the O vacancy + H₂ → 2 H on its cations.", "HSE06": -1.65, "HISS": -1.9, "r²SCAN": -1.71, "r²SCAN+rVV10": -1.69, "RPBE": -1.36}, {"member": "a proton that strips its H", "note": "The step is H in the O vacancy + H on a nearby anion → the vacancy + H₂, in a cell of charge +2. In HSE06 and r²SCAN the program warned that an end may lie above its minimum, which would make the barrier from it too low. In HSE06 and r²SCAN an atom over 5 Å away moves by over 0.4 Å between the ends, so the energies may include a change in the stack itself. In HSE06 the path from the start has to climb at least 0.95 eV out of a well past the top, which is more than its barrier. So no rate is given that way. In HSE06 the path passes a well of at least 0.95 eV, so it is more than one step, and only one of its tops was climbed. In HSE06 the path dips at least 0.95 eV under its end on that side of the top, so the barrier from that dip is higher. In r²SCAN the path from the start has to climb at least 0.84 eV out of a well past the top, which is more than its barrier. So no rate is given that way. In r²SCAN the path passes a well of at least 0.84 eV, so it is more than one step, and only one of its tops was climbed. In r²SCAN the path dips at least 0.84 eV under its end on that side of the top, so the barrier from that dip is higher. In r²SCAN another route's start, with the reactants placed otherwise, lies 1.79 eV under this one's, so the barrier from there is that much higher.", "HSE06": -0.15, "HISS": -0.36, "r²SCAN": -0.17}], "agreement": {"margin": 0.05, "all methods": {"on_each_member's_sign": {"agree": 3, "disagree": 0}, "on_each_pair's_order": {"agree": 2, "disagree": 1}}, "HISS against HSE06": {"on_each_member's_sign": {"agree": 3, "disagree": 0}, "on_each_pair's_order": {"agree": 2, "disagree": 1}, "mean_difference": -0.123, "mean_absolute_difference_as_percent_of_the_mean_size": 25.5, "mean_absolute_difference_in_changes_between_members_as_percent_of_their_mean_size": 22.7}, "r²SCAN against HSE06": {"on_each_member's_sign": {"agree": 3, "disagree": 0}, "on_each_pair's_order": {"agree": 2, "disagree": 0, "too_close_to_tell": 1}, "mean_difference": 0.03, "mean_absolute_difference_as_percent_of_the_mean_size": 11.6, "mean_absolute_difference_in_changes_between_members_as_percent_of_their_mean_size": 15.3}}}]}